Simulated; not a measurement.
{"formula": "Ir2B3", "space_group": "P6_3/mmc", "property": "surface energy and work function", "of": {"face": "(0 0 0 1)", "terminations": ["Ir, with B at 1.21 Å beneath it as cut", "B, with Ir at 1.35 Å beneath it as cut"]}, "method": {"name": "r²SCAN on a slab", "program": "dft", "known_error": "In our r²SCAN tests, work functions were 0.2 eV too low on average and up to 0.7 (37 faces of 16 crystals), and five elements' mean surface energies within 21% of measurement; compounds' are untested."}, "notes": ["The surface stress is rough: in our test on one face of a metal, it went from 0.8 to 1.9 N/m with the mesh and the thickness.", "The cut breaks 35.8 Ir–B (2.24 Å) and 11.9 Ir–Ir (2.69 Å) bonds per nm², for the two new faces together.", "The slab's two sides differ, so its energy and stress are their means, and any pair of numbers is in the order of the terminations.", "The slab is bare and stoichiometric. A learned potential (PET-OMat) chose its cut and starting positions, from which r²SCAN relaxed it, with its middle held. A reconstruction may have been missed, and no other thickness was tried.", "The values leave out spin–orbit coupling."], "caution": "Some of these results are doubtful; see the notes after them.", "structure": {"cell": {"a": 3.111, "c": 12.115}, "sites": [["Ir", "4f", "1/3", "2/3", 0.6389], ["B", "2c", "1/3", "2/3", 0.25], ["B", "4f", "1/3", "2/3", 0.0392]], "relaxed_in": "r²SCAN", "starting_structure": "a calculated one from the Alexandria database", "slab": {"atoms": 10, "thickness_A": 12.1, "surface_cell": {"a": 3.11, "b": 3.11, "gamma": 120.0}}}, "values": {"mean_surface_energy_J_per_m2": 2.63, "work_function_eV": [4.08, 4.78], "mean_tensile_surface_stress_averaged_over_directions_N_per_m": -3.0, "outer_atoms_move_out_from_slab_middle_A": [{"Ir": -0.11}, {"B": -0.41}]}, "ground_state": {"method": "r²SCAN", "program": "dft", "energy_above_hull_meV_per_atom": 64, "magnetic_order": "none"}, "notes_on_the_results": {"notes": ["The final run, on a finer mesh than the relaxation's, leaves forces of up to 0.09 eV/Å, so the moves are rough.", "Another cut of this face gives 2.29 J/m²."]}, "run_times": {"this_property": ["The learned potential PET-OMat, first guess at the structure, which DFT may not use (10 atoms): 9 s on 4 vCPUs (AMD EPYC).", "The learned potential PET-OMat, screening and relaxations of candidate slabs, 3 runs (at most 112 atoms): from 29 s (1 face) to 7.9 min (14 faces) on 16 vCPUs (AMD EPYC), summing to 11 min.", "r²SCAN relaxation in a fixed cell, 3 runs (cell with vacuum): from 23 s (20 atoms, 84 k-points, 7 steps) to 96 s (80 atoms, 18 k-points, 9 steps) on 16 vCPUs (AMD EPYC), summing to 2.8 min.", "r²SCAN relaxation in a fixed cell (10 atoms, 144 k-points, cell with vacuum, 5 steps): 15 s on 4 vCPUs (AMD EPYC).", "r²SCAN single point, 5 runs: from 24 s (20 atoms, 198 k-points, cell with vacuum) to 83 s (50 atoms, 90 k-points, cell with vacuum) on 16 vCPUs (AMD EPYC), summing to 4.2 min.", "r²SCAN single point, 3 runs (10 atoms): from 15 s (324 k-points, cell with vacuum) to 87 s (2,250 k-points) on 4 vCPUs (AMD EPYC), summing to 2.0 min.", "Together these used 5.0 vCPU-hours.", "These runs were for 4 cuts of its faces together."]}}